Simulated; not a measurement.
{"stack_from_the_bottom_up": "Ta(110) | Cu(111), with about 25% of the two first planes' atoms exchanged", "subject": "The electrical resistance and the adhesion of a join of two conductors whose first planes are mixed, as at the floor of a via in a chip's wiring.", "series": ["Joins of Ta(110) and Cu(111) (what changes is the share of the two first planes' atoms that have changed places)"], "method": {"structure": "Plane-wave PAW r²SCAN in our DFT code, at 0 K, with a smooth cutoff centred on 450 eV and no spin–orbit coupling. The slab has 120 atoms and 77 Å², with vacuum beyond it and a dipole correction. Its crystals share one plane lattice, at which each bulk was relaxed along the normal. Each lead's outer planes keep that bulk's spacing, and the upper ones move as one block. The rest was relaxed with 10 k-points in the plane and 0.2 eV of Gaussian smearing, without spin.", "search": "The learned potentials PET-MAD-XS and PET-MAD proposed forms, in 360 relaxations and short anneals. Those varied each crystal's translation and twin, and the number of each lead's atoms at its face (by whole formula units), which come from or go to its bulk. 2 of 2 independent searches ended within 0.01 J/m² of PET-MAD's lowest. r²SCAN relaxed 8 forms, and in the lowest 3 pairs of atoms were exchanged at random between the two first planes, of 10 and 14 atoms. That was done three times, and the lowest after relaxation is given. The mixing is imposed, and needn't be stable. The faces, their orientation and the repeat were chosen.", "resistance": "Landauer transmission at zero bias between two semi-infinite perfect crystals, from plane-wave PAW DFT in our DFT code, in r²SCAN, PBEsol, LAK (the meta-GGA of Lebeda, Aschebrock and Kümmel) and PBEsol+SOC (with spin–orbit coupling), all on one structure. The junction's potential comes from a slab of 230 atoms, with about 15 Å or more of each crystal, k-points that span 38 Å or more, a Gaussian smearing of 0.1 eV and no search for lower electronic states. Each crystal's potential comes from a bulk run of its own. The plane waves fade out smoothly around 450 eV in r²SCAN, 360 eV in PBEsol, 570 eV in LAK and 360 eV in PBEsol+SOC. The conductance per area, G, is averaged over the electrons' energies at 300 K, with the atoms at rest, and is summed over 74 inequivalent k-points in r²SCAN, on a fixed mesh of 12×12. With G₁ and G₂ the perfect crystals' ballistic conductances, the specific resistance is 1/G − (1/G₁ + 1/G₂)/2, a formula that takes the arriving electrons' directions to be randomised. 1 fΩ m² is 10⁻¹⁵ Ω m².", "adhesion": "The work of adhesion parts two materials. A bare lead is left with a perfect, pure face, for which any atoms come from or go to its bulk. So it includes the energy of unmixing. Each half keeps the stack's plane lattice, and was shaken and relaxed by r²SCAN, with no search for reconstructions. The energies are single points with 24 k-points and 0.15 eV of smearing, extrapolated to none, each with a search for lower electronic states, which tries other magnetic orders in r²SCAN only. PBEsol and RPBE use r²SCAN's structures, scaled evenly to their own mean volume of the two leads."}, "checks_and_errors": {"resistance": "This method missed its lab check. On sharp joins of 27 pairs of elemental metals, the main method differed from the resistances measured in cold, mostly sputtered multilayers by a factor of 1.8 on average, with 16 too high, and several off by over threefold. A magnet counted by a quarter of the sum of its two spins' resistances. Without the 4 pairs that mix most in those samples the mean factor was 1.6. Where two pairs' measurements differ by over 75%, it ordered them rightly 83% of the time. Through a layer of h-BN it was many orders of magnitude under the one measurement, whose transferred sheet may not have been in clean contact. We found no usable measurement for a conducting liner, a residue or a compound's join. As a second code, SIESTA with TBtrans repeated 88 of our smaller junctions in PBEsol, on the same structures and by the same formula. Of those, 53 had a liner or residue, and 81 were drawn at random. It gave no result on 2 more. It hadn't finished 2 more. Our DFT code's whole resistance differed from SIESTA's by a median 1.9%, and by at most 17%.", "adhesion": "Works of adhesion missed our lab check, on 12 similar pairs, nearly all with Cu. Clean cells at 0 K differed from the measurements, most of which were made hot, by 99% of their size on average (10 too high).", "our_tests_of_these_stacks": "In 12 stacks, longer leads with refined k-points moved the resistance by under 4%, but by 9% through graphene. In eight, denser k-points moved the work by under 1%. The other samples show how much the arrangement matters.", "limits": "Each arrangement is one small periodic patch. A small repeat has no widely spaced misfit dislocations, and fixes the crystals' orientation and strain."}, "layers_in_r²SCAN": {"lower Ta": {"crystal": "bcc", "surface_cells": 10, "principal_strains_in_the_plane_percent": [1.6, -1.3], "strain_along_the_normal_percent": -0.2}, "upper Cu": {"crystal": "fcc", "surface_cells": 14, "principal_strains_in_the_plane_percent": [1.4, -1.5], "strain_along_the_normal_percent": 0.0, "least_angle_between_its_closest_rows_and_those_of_the_crystal_below_deg": 9}, "atoms_added_to_the_lower_and_the_upper_lead's_perfect_face": [0, 0]}, "resistance": {"by_method": {"r²SCAN": {"specific_resistance_fOhm_m2": 1.08, "conductance_per_fOhm_m2": 0.5502, "perfect_crystal's_ballistic_conductance_per_fOhm_m2": {"lower Ta": 1.71, "upper Cu": 1.12}, "percent_of_channels_reflected": {"lower Ta": 67.9, "upper Cu": 50.7}, "percent_that_must_reflect_for_want_of_a_channel_at_the_same_wavevector_of_this_cell": {"lower Ta": 35.0, "upper Cu": 0.0}, "change_in_the_resistance_on_every_other_k_point_percent": 0.3}, "PBEsol": {"specific_resistance_fOhm_m2": 1.02, "conductance_per_fOhm_m2": 0.5696, "perfect_crystal's_ballistic_conductance_per_fOhm_m2": {"lower Ta": 1.76, "upper Cu": 1.12}, "percent_of_channels_reflected": {"lower Ta": 67.7, "upper Cu": 48.9}, "percent_that_must_reflect_for_want_of_a_channel_at_the_same_wavevector_of_this_cell": {"lower Ta": 37.0, "upper Cu": 0.0}, "change_in_the_resistance_on_every_other_k_point_percent": 0.4}, "LAK": {"specific_resistance_fOhm_m2": 1.16, "conductance_per_fOhm_m2": 0.5232, "perfect_crystal's_ballistic_conductance_per_fOhm_m2": {"lower Ta": 1.64, "upper Cu": 1.12}, "percent_of_channels_reflected": {"lower Ta": 68.0, "upper Cu": 53.2}, "percent_that_must_reflect_for_want_of_a_channel_at_the_same_wavevector_of_this_cell": {"lower Ta": 32.0, "upper Cu": 0.0}, "change_in_the_resistance_on_every_other_k_point_percent": -0.2}, "PBEsol+SOC": {"specific_resistance_fOhm_m2": 1.03, "conductance_per_fOhm_m2": 0.5666, "perfect_crystal's_ballistic_conductance_per_fOhm_m2": {"lower Ta": 1.75, "upper Cu": 1.12}, "percent_of_channels_reflected": {"lower Ta": 67.7, "upper Cu": 49.2}, "percent_that_must_reflect_for_want_of_a_channel_at_the_same_wavevector_of_this_cell": {"lower Ta": 36.0, "upper Cu": 0.0}, "change_in_the_resistance_on_every_other_k_point_percent": 0.4}}, "range_across_methods_as_percent_of_their_mean": 12.5, "what_it_adds_to_a_via_of_10_by_10_nm_in_r²SCAN_ohm": 10.8, "specific_resistance_if_the_join_scattered_every_electron_at_random_from_r²SCAN's_leads_fOhm_m2": 0.739}, "adhesion": {"lower Ta | upper Cu": {"work_of_adhesion_J_m2": {"r²SCAN": 2.99, "PBEsol": 3.13, "RPBE": 2.32}, "work_functions_of_the_parted_faces_in_r²SCAN_eV": {"lower half": 4.83, "upper half": 4.85}}}, "other_samples": [{"r²SCAN_energy_over_the_given_form_J_m2": 0.166, "r²SCAN_specific_resistance_fOhm_m2": 1.16}, {"r²SCAN_energy_over_the_given_form_J_m2": 0.189, "r²SCAN_specific_resistance_fOhm_m2": 1.0}], "bonds_and_charges_in_r²SCAN": {"lower Ta | upper Cu": {"pairs_of_the_two_materials": {"Ta-Cu": {"shortest_A": 2.52, "within_3.32_A": {"per_nm2": 90.5, "mean_A": 2.81}}}, "atoms_at_the_interface": {"lower Ta": {"Ta": {"atoms": 10, "mean_bader_charge_e": 0.47}}, "upper Cu": {"Cu": {"atoms": 14, "mean_bader_charge_e": -0.36}}}}, "the leads' deeper relaxed planes": {"lower Ta": {"Ta": {"atoms": 20, "mean_bader_charge_e": 0.06}}, "upper Cu": {"Cu": {"atoms": 28, "mean_bader_charge_e": -0.02}}}, "net_bader_charge_e_per_nm2": {"lower Ta": 7.5, "upper Cu": -7.5}}, "structure": {"about": "The relaxed slab. Its first 20 atoms and its next 28 are perfect crystal, which the lower and the upper lead continue.", "cell_A": [[8.6724, 0.0, 0.0], [-2.3668, 8.9219, 0.0], [0.0, 0.0, 34.0]], "atoms_A": [["Ta", 6.465, 1.784, 8.833], ["Ta", -1.183, 4.461, 8.833], ["Ta", -0.159, 7.138, 8.833], ["Ta", 3.232, 0.892, 8.833], ["Ta", 4.257, 3.569, 8.833], ["Ta", 5.281, 6.245, 8.833], ["Ta", 0.0, 0.0, 8.833], ["Ta", 1.024, 2.677, 8.833], ["Ta", 2.049, 5.353, 8.833], ["Ta", 3.073, 8.03, 8.833], ["Ta", -0.592, 2.23, 6.5], ["Ta", 0.433, 4.907, 6.5], ["Ta", 1.457, 7.584, 6.5], ["Ta", 4.848, 1.338, 6.5], ["Ta", 5.873, 4.015, 6.5], ["Ta", -1.775, 6.691, 6.5], ["Ta", 1.616, 0.446, 6.5], ["Ta", 2.641, 3.123, 6.5], ["Ta", 3.665, 5.799, 6.5], ["Ta", 4.689, 8.476, 6.5], ["Cu", 0.484, 0.196, 24.321], ["Cu", 0.314, 7.844, 24.321], ["Cu", 2.51, 6.569, 24.321], ["Cu", 4.707, 5.295, 24.321], ["Cu", 6.903, 4.02, 24.321], ["Cu", 0.427, 2.745, 24.321], ["Cu", 2.624, 1.471, 24.321], ["Cu", 4.82, 0.196, 24.321], ["Cu", 4.65, 7.844, 24.321], ["Cu", 6.846, 6.569, 24.321], ["Cu", 0.37, 5.295, 24.321], ["Cu", 2.567, 4.02, 24.321], ["Cu", 4.763, 2.745, 24.321], ["Cu", 6.96, 1.471, 24.321], ["Cu", 7.688, 0.222, 26.386], ["Cu", -1.154, 7.87, 26.386], ["Cu", 1.042, 6.595, 26.386], ["Cu", 3.239, 5.321, 26.386], ["Cu", 5.435, 4.046, 26.386], ["Cu", 7.632, 2.772, 26.386], ["Cu", 1.156, 1.497, 26.386], ["Cu", 3.352, 0.222, 26.386], ["Cu", 3.182, 7.87, 26.386], ["Cu", 5.378, 6.595, 26.386], ["Cu", -1.098, 5.321, 26.386], ["Cu", 1.099, 4.046, 26.386], ["Cu", 3.295, 2.772, 26.386], ["Cu", 5.492, 1.497, 26.386], ["Ta", 1.445, 0.446, 15.767], ["Ta", 2.715, 3.004, 15.736], ["Ta", 3.694, 5.784, 15.788], ["Ta", 4.743, 8.593, 15.606], ["Ta", 0.702, 2.685, 17.845], ["Ta", 0.615, 4.97, 15.87], ["Ta", 1.574, 7.725, 15.74], ["Ta", 6.942, 1.471, 17.799], ["Ta", 4.694, 7.554, 18.027], ["Ta", 6.833, 6.626, 15.842], ["Ta", 3.188, 0.89, 13.477], ["Ta", 4.228, 3.555, 13.433], ["Ta", 5.281, 6.242, 13.48], ["Ta", 0.016, 0.02, 13.391], ["Ta", 1.04, 2.713, 13.413], ["Ta", 2.063, 5.359, 13.517], ["Ta", 3.07, 8.029, 13.428], ["Ta", 6.452, 1.817, 13.457], ["Ta", -1.16, 4.487, 13.532], ["Ta", -0.166, 7.132, 13.557], ["Ta", 4.84, 1.347, 11.156], ["Ta", 5.881, 3.992, 11.193], ["Ta", 6.894, 6.666, 11.166], ["Ta", 1.607, 0.445, 11.136], ["Ta", 2.632, 3.117, 11.126], ["Ta", 3.678, 5.788, 11.145], ["Ta", 4.685, 8.5, 11.142], ["Ta", -0.585, 2.26, 11.152], ["Ta", 0.442, 4.919, 11.172], ["Ta", 1.449, 7.594, 11.173], ["Cu", 4.823, 0.065, 17.963], ["Cu", 5.771, 3.858, 15.605], ["Cu", 6.959, 6.367, 18.4], ["Cu", 0.39, 5.226, 18.406], ["Cu", 2.707, 4.188, 18.076], ["Cu", 4.695, 2.698, 17.815], ["Cu", 4.885, 1.37, 15.624], ["Cu", 0.536, -0.001, 18.157], ["Cu", 0.219, 7.699, 17.966], ["Cu", 2.355, 6.524, 18.069], ["Cu", 4.971, 5.05, 17.96], ["Cu", 7.131, 4.057, 17.601], ["Cu", -0.568, 2.42, 15.518], ["Cu", 2.782, 1.264, 17.973], ["Cu", 3.393, 0.118, 20.127], ["Cu", 3.2, 7.824, 20.194], ["Cu", 5.438, 6.466, 20.316], ["Cu", -1.037, 5.173, 20.36], ["Cu", 1.226, 3.938, 20.26], ["Cu", 3.357, 2.683, 20.057], ["Cu", 5.525, 1.421, 20.088], ["Cu", 7.722, 0.169, 20.174], ["Cu", -1.106, 7.778, 20.271], ["Cu", 1.091, 6.544, 20.276], ["Cu", 3.328, 5.297, 20.147], ["Cu", 5.525, 3.915, 20.075], ["Cu", 7.718, 2.708, 20.078], ["Cu", 1.233, 1.388, 20.161], ["Cu", 1.95, 0.17, 22.263], ["Cu", 1.762, 7.84, 22.281], ["Cu", 3.946, 6.556, 22.275], ["Cu", 6.153, 5.23, 22.308], ["Cu", -0.287, 3.955, 22.298], ["Cu", 1.915, 2.697, 22.256], ["Cu", 4.087, 1.445, 22.214], ["Cu", 6.275, 0.189, 22.247], ["Cu", 6.096, 7.834, 22.289], ["Cu", -0.371, 6.536, 22.309], ["Cu", 1.847, 5.267, 22.281], ["Cu", 4.029, 3.983, 22.194], ["Cu", 6.231, 2.712, 22.204], ["Cu", -0.243, 1.45, 22.24]]}, "run_times": ["r²SCAN relaxation of a bulk crystal, in our DFT code, 2 runs (1 atoms): 5 s each on 8 vCPUs (AMD EPYC).", "r²SCAN relaxation of the bulk crystals on their common plane lattice, in our DFT code (1 atoms): 79 s on 8 vCPUs (AMD EPYC).", "search for the stack's forms with the learned potentials PET-MAD-XS and PET-MAD, 2 runs (120 atoms): 604 to 685 s each on 16 vCPUs (AMD EPYC).", "r²SCAN relaxation of the stack, in our DFT code, 8 runs (117 to 120 atoms): 20 to 28 s each on one H200.", "r²SCAN single point of a strained bulk crystal, in our DFT code (1 atoms): 71 s on 8 vCPUs (AMD EPYC).", "r²SCAN relaxation of the stack, in our DFT code, 3 runs (120 atoms): 1,645 to 4,252 s each on 16 vCPUs (AMD EPYC, AMD EPYC 9755).", "r²SCAN relaxation of the stack, in our DFT code, which ended unfinished (120 atoms): 7,830 s on 16 vCPUs (Intel Xeon 6975P-C).", "r²SCAN single point, in our DFT code, 3 runs (120 atoms): 2,198 to 4,301 s each on 32 vCPUs (AMD EPYC, Intel Xeon).", "r²SCAN relaxation of one of the parted halves, in our DFT code (50 atoms): 14 s on one H200.", "r²SCAN single point, in our DFT code (50 atoms): 49 s on one H200.", "PBEsol relaxation of a bulk crystal, in our DFT code (1 atoms): 6 s on 16 vCPUs (Intel Xeon).", "PBEsol relaxation of a bulk crystal, in our DFT code (1 atoms): 5 s on 8 vCPUs (AMD EPYC).", "PBEsol single point, in our DFT code (50 atoms): 23 s on one H200.", "RPBE relaxation of a bulk crystal, in our DFT code (1 atoms): 7 s on 16 vCPUs (AMD EPYC).", "RPBE relaxation of a bulk crystal, in our DFT code (1 atoms): 5 s on 8 vCPUs (AMD EPYC).", "RPBE single point, in our DFT code (50 atoms): 34 s on one H200.", "r²SCAN relaxation of one of the parted halves, in our DFT code (70 atoms): 54 s on 16 vCPUs (AMD EPYC).", "r²SCAN single point, in our DFT code (70 atoms): 589 s on 16 vCPUs (AMD EPYC).", "PBEsol single point, in our DFT code (70 atoms): 687 s on 16 vCPUs (Intel Xeon).", "RPBE single point, in our DFT code (70 atoms): 1,009 s on 16 vCPUs (Intel Xeon).", "PBEsol single point, in our DFT code (120 atoms): 1,027 s on 32 vCPUs (Intel Xeon).", "RPBE single point, in our DFT code (120 atoms): 1,599 s on 32 vCPUs (AMD EPYC 9755).", "r²SCAN transmission in our DFT code, 3 runs (230 atoms): 137 to 139 s each on one H100.", "PBEsol transmission in our DFT code (230 atoms): 121 s on one H100.", "LAK transmission in our DFT code (230 atoms): 235 s on one H100.", "PBEsol+SOC transmission in our DFT code (230 atoms): 833 s on one H100."]}